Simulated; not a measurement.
{"material": "amorphous SiO₂/largely crystalline HfO₂ with an oxide layer of 75% Ta and 25% Ce", "family": "dipole layers between amorphous silica and largely crystalline hafnia", "design": {"dopant": "Ce", "codopant": "Ta", "share": 75}, "added_cations_1e14_per_cm2": {"Ce": 1.81, "Ta": 5.44}, "method": "Learned potentials made this structure. NEP89 quenched the two films, and PET-MAD relaxed them, and then, with every mass set to 25 u, melted the middle of the stack at 5000 K, held it at 3200 K for 4.5 ps, cooled it to 1400 K in 9 ps and then to 100 K, and relaxed it. r²SCAN at 500 eV (PAW, Γ point, dipole correction) then relaxed it for up to 12 steps, towards 0.12 eV/Å. Atoms tagged 0 stayed where the potentials put them, and those tagged 2 moved as one body. The undoped stacks' and crystalline oxides' values were calculated beforehand in the DFT code, with the same PAW files. A threshold shift is the vacuum step of a blank, which is the same stack with a layer of HfO₂, less this stack's.", "check_against_measurements": "This method missed its check: for six elements, differences between mean shifts were 0.32 V off, where 0.25 was allowed and predicting no change gives 0.44. That supports a large change's direction, and not its size. The other quantities are unchecked. No measured shift was compared for Ce.", "limits": "There is no silicon channel, gate metal or fixed charge, and the layer was put at the interface by hand. The potentials have no explicit long-range electrostatics. PET-MAD's energies favour large dipoles more than r²SCAN's do, so it probably exaggerates differences between layers. The slab's free faces can set its gap. The melt's height is fixed by an assumed volume for each oxide, which the added thickness mostly repeats.", "note": "This is one small glass. Its step scatters from glass to glass by 0.6 to 1.2 V, depending on the layer, so only the mean of many is a prediction. A state's shares are as the DFT code divides it among the atoms, and another division would give other shares.", "zero_of_the_shifts": "The blank only adds HfO₂ to HfO₂, which should shift nothing, yet its vacuum step lies 0.26 ± 0.05 V from that of the stack with no layer, for an unknown cause. So the zero of these shifts is unsure by about that much, and those from the blank were mostly more negative than the measured ones.", "threshold_shift_of_all_cells_V": {"mean": -0.377, "standard_error": 0.063, "cells": 125, "mean_from_the_stack_with_no_layer": -0.113}, "r2SCAN": {"vacuum_step_hafnia_less_silica_eV": -0.52, "slab_gap_eV": 0.722, "highest_filled_state_shares": {"O": 0.95, "Si": 0.0, "Hf": 0.05, "Ta": 0.0, "Ce": 0.0}, "lowest_empty_state_shares": {"O": 0.03, "Si": 0.0, "Hf": 0.0, "Ta": 0.0, "Ce": 0.97}, "threshold_shift_V": -1.106, "largest_force_left_eV_per_angstrom": 0.33, "dopants": {"Ce": {"effective_coordination_number": 3.82, "oxygen_bond_angstrom": 2.151, "share_of_its_oxygens_on_Si": 0.5, "share_of_its_oxygens_on_Hf": 0.12}, "Ta": {"effective_coordination_number": 5.31, "oxygen_bond_angstrom": 1.962, "share_of_its_oxygens_on_Si": 0.36, "share_of_its_oxygens_on_Hf": 0.55}}, "Si_O_Si_bridges": 40, "oxygens_on_one_Si": 16, "O_O_bonds": 0}, "structure_from_the_learned_potentials": {"cell_angstrom": [10.5, 10.5, 30.0], "elements": "O Si O O O O O O O O O O O Si Si Si O O Si Si O O O O Si Si O Si Si O Si O Si O O O O Si O Si Si O O O Si O O O O O Si O O O O O O O Si O Si O Si O O Si Si Si Si O O O O Hf O O O Hf O O O Hf O O Hf O O Hf Hf O O Hf O O O O Hf O O O O Hf Hf O Hf O Hf Hf O Hf O O O Hf O O Hf O O Hf O O O Hf Hf O Hf O O O O Hf Hf O O Hf O O O O O Hf O O O O O O O Ta O O O O O Ta O O Ta Ta O Ta Ce O O O Ce O O Ta O", "tags": "100110001110111100110010000011100110110001111101011010011110000111001100121121222111221122211111122121222221211212221121221121112212211221112221111111111111111111111111111", "positions_angstrom": [[7.336, 8.776, 11.946], [8.002, 7.991, 6.165], [7.133, 3.147, 7.536], [7.988, 6.54, 9.643], [1.099, 6.467, 10.562], [8.863, 3.274, 5.628], [6.727, 7.056, 5.778], [1.797, 2.548, 8.615], [9.683, 7.537, 12.149], [1.345, 5.448, 15.328], [3.078, 8.035, 9.917], [3.029, 1.208, 6.701], [9.378, 10.27, 12.166], [6.876, 0.58, 16.801], [9.717, 3.751, 11.691], [2.26, 5.874, 14.117], [7.755, 9.486, 5.504], [6.931, 1.698, 5.279], [4.069, 4.596, 12.184], [1.627, 0.2, 14.176], [6.109, 5.636, 7.911], [7.339, 0.576, 7.64], [10.458, 3.594, 10.253], [2.779, 5.827, 8.517], [5.842, 5.8, 6.324], [6.678, 1.872, 8.406], [9.803, 2.257, 8.084], [6.895, 0.259, 6.081], [4.462, 8.793, 9.571], [1.496, 6.893, 13.112], [0.402, 6.475, 12.027], [10.271, 7.116, 8.296], [10.006, 3.238, 6.766], [2.065, 1.499, 14.974], [4.409, 3.184, 11.408], [5.298, 10.439, 6.083], [6.07, 4.976, 10.294], [5.748, 9.007, 12.205], [10.113, 4.796, 7.211], [2.876, 5.554, 6.917], [8.895, 7.682, 8.955], [6.905, 2.117, 9.984], [5.58, 4.723, 12.866], [8.165, 4.09, 11.627], [8.904, 8.81, 11.572], [1.396, 0.472, 12.584], [8.03, 8.326, 7.75], [3.556, 5.673, 11.069], [1.516, 6.285, 6.332], [4.938, 7.737, 12.805], [0.05, 0.888, 11.83], [4.183, 9.732, 8.249], [5.03, 9.629, 10.876], [0.881, 2.665, 6.116], [4.234, 6.1, 6.194], [9.193, 8.868, 9.996], [2.819, 9.564, 14.278], [6.798, 2.338, 12.958], [2.632, 6.47, 10.008], [3.01, 3.944, 6.724], [10.464, 6.344, 6.872], [6.355, 4.455, 5.509], [4.367, 0.51, 7.287], [10.442, 4.978, 12.427], [0.306, 1.015, 10.242], [6.413, 6.22, 9.359], [2.219, 2.569, 7.035], [7.271, 3.165, 5.923], [0.355, 2.345, 9.313], [5.582, 7.614, 9.441], [9.401, 7.14, 5.866], [5.075, 1.674, 8.189], [3.624, 5.86, 17.352], [9.239, 10.307, 24.293], [5.052, 9.896, 19.917], [0.747, 7.462, 20.88], [5.738, 8.843, 22.899], [2.453, 6.343, 20.508], [2.239, 1.066, 22.713], [2.239, 3.592, 22.901], [7.489, 1.1, 24.668], [1.619, 5.252, 17.291], [4.004, 7.435, 21.157], [7.372, 7.03, 17.581], [7.488, 7.725, 23.189], [3.987, 6.351, 24.66], [6.183, 9.944, 17.688], [5.793, 6.393, 20.64], [2.239, 10.308, 24.294], [3.99, 9.159, 24.72], [9.237, 1.061, 22.71], [5.76, 1.064, 20.618], [7.657, 0.006, 20.13], [8.324, 4.264, 17.305], [2.637, 2.186, 18.999], [7.254, 7.808, 20.859], [2.153, 1.69, 16.956], [3.989, 1.101, 24.664], [2.239, 8.842, 22.902], [9.439, 7.875, 15.626], [5.739, 6.318, 22.708], [3.928, 9.196, 18.414], [3.988, 2.476, 23.194], [9.238, 3.586, 22.904], [5.739, 5.06, 24.29], [7.486, 3.911, 24.719], [3.987, 7.727, 23.191], [0.71, 8.701, 19.274], [7.488, 9.159, 24.716], [7.279, 3.547, 19.058], [7.18, 5.066, 20.211], [0.49, 3.908, 24.719], [9.254, 2.684, 19.096], [5.74, 10.31, 24.293], [9.24, 8.838, 22.901], [0.486, 6.349, 24.669], [9.247, 1.281, 20.575], [1.087, 8.969, 17.23], [9.242, 6.31, 22.708], [2.084, 1.11, 20.614], [2.233, 6.315, 22.71], [3.989, 3.91, 24.719], [0.145, 10.387, 20.274], [8.909, 6.22, 16.628], [0.488, 7.721, 23.194], [2.487, 7.555, 18.898], [7.269, 8.795, 19.091], [5.422, 2.511, 19.186], [0.489, 9.158, 24.721], [7.488, 6.352, 24.66], [8.728, 2.405, 15.267], [2.238, 5.059, 24.292], [7.488, 2.474, 23.194], [0.515, 2.28, 21.122], [4.284, 5.014, 20.224], [0.489, 2.473, 23.193], [5.738, 3.593, 22.899], [2.107, 4.709, 19.24], [3.392, 0.192, 17.215], [7.427, 2.375, 21.0], [5.741, 1.067, 22.712], [9.239, 5.058, 24.293], [0.486, 1.098, 24.665], [3.231, 3.45, 16.975], [8.514, 5.271, 14.836], [0.586, 3.475, 17.021], [0.07, 0.974, 17.157], [5.954, 5.921, 15.449], [9.22, 8.958, 18.325], [10.002, 9.436, 16.428], [7.578, 1.722, 17.694], [2.413, 9.905, 19.61], [3.938, 1.895, 21.167], [5.68, 9.868, 13.616], [0.014, 6.277, 17.785], [4.289, 8.476, 14.528], [3.432, 6.843, 14.668], [9.906, 2.272, 12.418], [5.411, 6.372, 17.168], [9.43, 2.564, 17.066], [5.388, 7.527, 18.861], [3.891, 3.748, 18.768], [7.709, 0.77, 13.997], [8.154, 10.308, 16.03], [5.714, 4.582, 17.93], [4.746, 8.252, 16.358], [6.928, 4.13, 14.74], [0.208, 10.142, 14.743], [2.938, 4.611, 13.342], [6.356, 3.395, 11.332], [6.198, 1.303, 15.518]]}, "structure_after_r2SCAN": {"cell_angstrom": [10.5, 10.5, 30.0], "elements": "O Si O O O O O O O O O O O Si Si Si O O Si Si O O O O Si Si O Si Si O Si O Si O O O O Si O Si Si O O O Si O O O O O Si O O O O O O O Si O Si O Si O O Si Si Si Si O O O O Hf O O O Hf O O O Hf O O Hf O O Hf Hf O O Hf O O O O Hf O O O O Hf Hf O Hf O Hf Hf O Hf O O O Hf O O Hf O O Hf O O O Hf Hf O Hf O O O O Hf Hf O O Hf O O O O O Hf O O O O O O O Ta O O O O O Ta O O Ta Ta O Ta Ce O O O Ce O O Ta O", "tags": "100110001110111100110010000011100110110001111101011010011110000111001100121121222111221122211111122121222221211212221121221121112212211221112221111111111111111111111111111", "positions_angstrom": [[7.4, 8.817, 11.853], [8.002, 7.991, 6.165], [7.133, 3.147, 7.536], [7.987, 6.549, 9.647], [1.131, 6.469, 10.595], [8.863, 3.274, 5.628], [6.727, 7.056, 5.778], [1.797, 2.548, 8.615], [9.693, 7.54, 12.134], [1.518, 5.547, 15.467], [3.077, 8.065, 9.914], [3.029, 1.208, 6.701], [9.482, 10.27, 12.202], [6.762, 0.808, 16.993], [9.682, 3.784, 11.712], [2.331, 6.031, 14.206], [7.755, 9.486, 5.504], [6.931, 1.698, 5.279], [4.126, 4.736, 12.234], [1.692, 0.434, 14.379], [6.109, 5.636, 7.911], [7.339, 0.576, 7.64], [10.344, 3.607, 10.237], [2.779, 5.827, 8.517], [5.842, 5.8, 6.324], [6.678, 1.872, 8.406], [9.803, 2.257, 8.084], [6.895, 0.259, 6.081], [4.473, 8.798, 9.559], [1.469, 6.936, 13.172], [0.425, 6.487, 12.059], [10.271, 7.116, 8.296], [10.006, 3.238, 6.766], [2.047, 1.756, 15.199], [4.43, 3.266, 11.54], [5.298, 10.439, 6.083], [6.106, 4.932, 10.255], [5.837, 9.114, 12.12], [10.113, 4.796, 7.211], [2.876, 5.554, 6.917], [8.895, 7.682, 8.955], [6.921, 2.133, 9.991], [5.658, 4.916, 12.82], [8.128, 4.174, 11.801], [8.977, 8.852, 11.557], [1.42, 0.69, 12.776], [8.03, 8.326, 7.75], [3.608, 5.727, 11.053], [1.516, 6.285, 6.332], [5.032, 7.878, 12.77], [0.092, 0.952, 11.922], [4.183, 9.732, 8.249], [5.085, 9.695, 10.791], [0.881, 2.665, 6.116], [4.234, 6.1, 6.194], [9.25, 8.878, 9.973], [2.936, 9.872, 14.46], [6.748, 2.419, 13.02], [2.645, 6.495, 10.005], [3.01, 3.944, 6.724], [10.464, 6.344, 6.872], [6.355, 4.455, 5.509], [4.367, 0.51, 7.287], [10.467, 4.981, 12.433], [0.384, 1.073, 10.328], [6.418, 6.214, 9.358], [2.219, 2.569, 7.035], [7.271, 3.165, 5.923], [0.348, 2.36, 9.331], [5.568, 7.591, 9.448], [9.401, 7.14, 5.866], [5.075, 1.674, 8.189], [3.485, 6.543, 17.206], [9.029, 10.702, 24.491], [4.746, 10.27, 20.218], [0.518, 7.759, 21.133], [5.529, 9.238, 23.098], [2.25, 6.635, 20.795], [2.029, 1.461, 22.911], [2.03, 3.986, 23.099], [7.28, 1.495, 24.867], [1.693, 5.537, 17.467], [3.814, 7.766, 21.323], [7.279, 7.31, 17.85], [7.278, 8.12, 23.387], [3.777, 6.746, 24.859], [6.078, 10.229, 17.948], [5.583, 6.635, 20.796], [2.029, 10.703, 24.492], [3.78, 9.554, 24.919], [9.027, 1.456, 22.908], [5.635, 1.359, 20.82], [7.426, 0.324, 20.329], [8.188, 4.589, 17.509], [2.156, 2.401, 19.273], [6.998, 8.104, 21.046], [2.04, 2.022, 17.181], [3.779, 1.496, 24.862], [2.029, 9.236, 23.1], [9.318, 8.204, 15.867], [5.53, 6.712, 22.906], [3.638, 9.448, 18.816], [3.779, 2.871, 23.392], [9.029, 3.981, 23.103], [5.529, 5.455, 24.488], [7.276, 4.306, 24.918], [3.778, 8.122, 23.389], [0.477, 8.965, 19.545], [7.278, 9.554, 24.914], [7.093, 3.906, 19.241], [7.065, 5.349, 20.496], [0.28, 4.303, 24.918], [9.051, 2.926, 19.229], [5.53, 10.704, 24.491], [9.031, 9.233, 23.1], [0.276, 6.744, 24.868], [9.018, 1.616, 20.782], [0.984, 9.286, 17.536], [9.032, 6.705, 22.907], [1.749, 1.343, 20.882], [2.023, 6.71, 22.909], [3.78, 4.305, 24.917], [-0.085, 10.704, 20.516], [8.836, 6.526, 16.868], [0.278, 8.116, 23.393], [2.261, 7.792, 19.155], [7.139, 9.033, 19.266], [5.344, 2.75, 19.348], [0.28, 9.552, 24.919], [7.278, 6.747, 24.859], [8.559, 2.715, 15.382], [2.029, 5.454, 24.491], [7.278, 2.868, 23.393], [0.262, 2.619, 21.331], [4.007, 5.183, 20.818], [0.279, 2.868, 23.392], [5.529, 3.988, 23.097], [2.0, 5.052, 19.474], [3.195, 0.473, 17.591], [7.254, 2.721, 21.196], [5.532, 1.462, 22.91], [9.029, 5.453, 24.491], [0.277, 1.493, 24.863], [3.161, 3.754, 17.538], [8.697, 5.665, 15.004], [0.456, 3.774, 17.174], [-0.074, 1.283, 17.291], [6.015, 5.72, 15.833], [9.089, 9.243, 18.558], [9.967, 9.753, 16.628], [7.349, 2.105, 17.73], [2.168, 10.104, 20.003], [3.684, 2.497, 21.193], [5.772, 10.067, 13.458], [-0.002, 6.513, 17.878], [4.395, 8.683, 14.482], [3.468, 7.101, 14.622], [9.849, 2.314, 12.445], [5.32, 6.627, 17.344], [9.296, 2.893, 17.23], [5.192, 7.874, 19.011], [3.616, 3.786, 19.501], [7.593, 0.926, 14.2], [8.106, 10.602, 16.267], [5.34, 5.112, 18.535], [5.204, 8.402, 16.092], [7.177, 4.522, 14.56], [0.28, 10.328, 14.95], [3.039, 4.785, 13.419], [6.346, 3.397, 11.348], [6.034, 1.244, 15.602]]}, "run_times": ["melt and quench of 2 cells with the learned potential PET-MAD, 64 runs (171 atoms): 2,213 to 5,624 s each on 4 vCPUs (AMD EPYC, Intel Xeon).", "r²SCAN relaxation, 128 runs (171 atoms): 453 to 12,162 s each on 16 vCPUs (AMD EPYC, Intel Xeon).", "HSE06 single point, 4 runs (171 atoms): 829 to 1,451 s each on 16 vCPUs (Intel Xeon)."]}